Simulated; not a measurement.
{"formula": "Pt2AuAl2", "space_group": "P4/mbm", "property": "plasma frequency and Fermi velocity", "method": {"name": "r²SCAN", "program": "The DFT code and BoltzTraP2 26.3.1", "known_error": "In our tests on 28 metals, its plasma frequencies missed the measured ones by 13% in the median and were mostly too high, most of all in the magnets Fe and FeSn, at 1.7 and 2.6 times the measured."}, "notes": ["BoltzTraP2 interpolated the bands from 345 irreducible k-points. The sums over the Fermi surface are at 300 K, without spin–orbit coupling. The plasma frequency is Drude's, unscreened. All electrons are taken to have one mean free path λ, which isn't calculated. Correlations that make electrons heavier are left out."], "values": {"plasma_frequency_eV": 5.49, "rms_fermi_velocity_1e5_m_per_s": 9.65, "resistivity_times_mean_free_path_1e-16_ohm_m2": 17.5, "lowest_plasma_frequency_eV": 4.82, "highest_plasma_frequency_eV": 5.79, "resistivity_times_mean_free_path_along_best_axis_1e-16_ohm_m2": 16.4, "resistivity_times_mean_free_path_along_worst_axis_1e-16_ohm_m2": 20.4}, "structure": {"cell": {"a": 7.391, "c": 2.818}, "sites": [["Pt", "4g", 0.142, 0.642, 0], ["Au", "2a", 0, 0, 0], ["Al", "4h", 0.3451, 0.8451, 0.5]], "relaxed_in": "r²SCAN", "starting_structure": "a calculated one from the Alexandria database"}, "ground_state": {"method": "r²SCAN", "program": "dft", "energy_above_hull_meV_per_atom": 48, "magnetic_order": "none"}, "notes_on_the_results": {"notes": ["The plasma frequency is 5.79 eV in the ab plane and 4.82 along c, with a root mean square of 5.49. On their own k-mesh, these sums have 0.19 states per eV and atom at the Fermi level.", "The resistivity times λ is 16.4 × 10⁻¹⁶ Ω m² in the ab plane and 20.4 along c, with a harmonic mean of 17.5."]}, "run_times": {"this_property": ["r²SCAN single point with band energies (10 atoms, 288 k-points, bands at 66 k-points): 15 s on 4 vCPUs (AMD EPYC).", "r²SCAN single point with band energies, 4 runs (10 atoms, 288 k-points): from 9 s (bands at 150 k-points) to 12 s (bands at 320 k-points) on 16 vCPUs (AMD EPYC), summing to 42 s.", "BoltzTraP2, band interpolation and Boltzmann transport, 3 runs (10 atoms, 8 bands): from 9 s (66 irreducible k-points) to 15 s (345 irreducible k-points) on 4 vCPUs (AMD EPYC), summing to 38 s.", "Together these used 15 vCPU-minutes."]}}